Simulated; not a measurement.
{"title": "B₂H₆(g) → BH₃* + BH₃*, at whichever two nearby dimer atoms give the lowest path (bare Ge and bare Ge) on Ge(001)-2×1", "sort": "dissociative adsorption", "process": "epitaxy on Ge from the vapour, or its doping, pretreatment or contamination", "equation": "B₂H₆(g) → BH₃* + BH₃*", "surface": "Ge(001)-2×1: rows of dimers, eight to a cell. It is clean. The site is whichever two nearby dimer atoms give the lowest path (Ge and Ge), which are bare. In the equation, * marks a group on the surface.", "molecules": ["diborane"], "series": [{"series": "dissociative adsorption, as the reaction changes (crystal: Ge; face: (001)-2×1; cover of the other sites: none; at whichever two nearby dimer atoms give the lowest path (bare Ge and bare Ge))", "what_changes": "the reaction", "here": "B₂H₆(g) → BH₃* + BH₃*"}, {"series": "dissociative adsorption, as the crystal changes (reaction: B₂H₆(g) → BH₃* + BH₃*; face: (001)-2×1; cover of the other sites: none; site: whichever two nearby dimer atoms give the lowest path)", "what_changes": "the crystal", "here": "Ge, at whichever two nearby dimer atoms give the lowest path (bare Ge and bare Ge)"}], "method": {"slab": "The slab has 7 atomic layers, and was built at the bulk's r²SCAN+rVV10 lattice constants. Its lowest two layers are held, as is the underside's ending of H. The top's reconstruction and cover were chosen, and weren't tested against others. For this record DFT relaxed all but the 64 held atoms of the slab's 144 (Ge₁₁₂H₃₂), in a periodic cell of 16.00 by 16.00 Å at 90° (2.56 nm²) that is 27.5 Å high.", "dft": "Plane-wave PAW DFT in our DFT code, with a cutoff of 510 eV (around which the plane waves fade out), the single k-point (0.25, 0.25), Gaussian smearing of 0.02 eV and a dipole correction. Each gas is one molecule in a box, at the same cutoff. Structures were converged on r²SCAN+rVV10's own forces, to 0.03 eV/Å unless a doubt says otherwise, by our optimiser, in which a learned potential only chooses the next point. Each energy is then a single point with a search for lower electronic states, magnetic ones included. The values in HSE06-D3(BJ), rev-vdW-DF2 and RPBE are such single points on r²SCAN+rVV10's structures, and not those methods' own minima or saddles. RPBE has no dispersion term, so can put a state that dispersion binds, as it does a large adsorbed molecule, far too high.", "search": "Paths were searched with the potential PET-MAD (PET-MAD-S 1.6, learned from r²SCAN without spin), with D3(BJ) added. From 10 choices of reacting atoms it relaxed 136 poses with the bonds half made, tried to climb from 22 of them to saddles, and drove the bonds from 10 other starts, and found 9 paths, repeats included. The choices were of these sorts: the two halves go to the two atoms of one dimer; the two halves go to neighbouring atoms of two dimers in one row; the two halves go to facing atoms of two dimer rows; the two halves go to opposite ends of two neighbouring dimers. 6 of the lowest paths were then tried in DFT. The record gives one that runs downhill from the gas if there is one, and otherwise the lowest, preferring those without side reactions. Each saddle has a negative curvature in DFT, and was followed down on both sides. A lower path, or another reaction altogether, may exist. Any barrier between the gas and the path's start wasn't searched for in DFT.", "zero_point_terms": "They are harmonic, from the vibrations of 15 atoms at and around the reacting bonds, with all the others held. Each is for r²SCAN+rVV10's own states, and needn't suit a method whose value is between others.", "warnings": "The optimiser's points go through the program's interface for dynamics, which can warn of a trajectory's energy whenever the search jumps to an unrelated structure. A real change of electronic state at a given structure shows against its single point, and is then listed as a doubt."}, "known_errors": ["This sort of step missed our check against measurements. Against 3 measured activation energies of hydrides' and HCl's sticking on Si(001) and Ge(001), with zero-point terms added and the lowest of our mechanisms for each, r²SCAN+rVV10 was off by 0.33 eV on average (98% of their mean size), and too low in each. On the same structures the error was 0.26 eV (77%) in HSE06-D3(BJ), 0.21 eV (62%) in rev-vdW-DF2, 0.19 eV (57%) in RPBE. An apparent activation energy of sticking is only a rough measure of the saddle's energy from the gas.", "In 94 random steps of this kind, a second search with two to four times the tries found a path more than 0.1 eV lower, or one with no barrier, in 6, where barriers averaged 1.0 eV. Six slower ones hadn't ended, and neither search can find a mechanism that wasn't among its routes.", "On our structures, mostly of non-metals, VASP's single points repeated 133 of r²SCAN+rVV10's barriers to 0.008 eV on average (1% of their mean size), and 159 reaction energies to 0.012 eV (1%). A finer k-mesh moved such values by under 0.01 eV on average (under 1%), and by 0.17 eV at most.", "Energies are electronic ones, extrapolated to no smearing, with no zero-point, thermal or entropy terms and no spin–orbit coupling. They hold for this slab and coverage, and the slab's size wasn't varied for this case."], "reacting_bonds": {"site_and_mechanism": "the two halves go to neighbouring atoms of two dimers in one row", "bonds_to_form": ["B145–Ge15", "B146–Ge11"], "bonds_to_break": ["B145–B146", "B145–H147", "B146–H148"]}, "outcome": "Two saddles were found on the path.", "values": [{"quantity": "barrier"}, {"quantity": "saddle's energy from the gas"}, {"quantity": "reverse barrier"}, {"quantity": "largest rise"}, {"quantity": "adsorption energy"}, {"quantity": "reaction energy", "definition": "The energy of the path's end less that of the reactants apart. It's negative where the step releases energy. The product is the minimum in which this path ends, and may not be the lowest.", "eV": {"r²SCAN+rVV10": -0.04, "HSE06-D3(BJ)": -0.09, "rev-vdW-DF2": 0.09, "RPBE": 0.64}, "agreement": "The slab's 3 methods with dispersion disagree on the sign, and span 0.18 eV. RPBE, without dispersion, has the opposite sign to r²SCAN+rVV10.", "zero_point_term_to_add_eV": {"r²SCAN+rVV10": -0.12}}, {"quantity": "reaction energy to the lowest product found", "definition": "The same equation's energy, to the lowest product of a separate search over sites and conformers, which a learned potential proposed and DFT relaxed. No path to that product was calculated. This case's series take this value. Its route or site, before it relaxed: the two halves go to facing atoms of two dimer rows. In it Ge10 is bonded to B145, Ge26, Ge22 and Ge9; Ge11 is bonded to H147, B146, Ge23, Ge27 and Ge12; B145 is bonded to H150, H148, H149 and Ge10; B146 is bonded to H152, H151, H147, Ge12 and Ge11; H147 is bonded to B146 and Ge11; H148 is bonded to B145.", "eV": {"r²SCAN+rVV10": -0.44, "HSE06-D3(BJ)": -0.41, "rev-vdW-DF2": -0.14, "RPBE": 0.25}, "agreement": "The slab's 3 methods with dispersion agree on the sign, and span 0.30 eV, or 68% of r²SCAN+rVV10's value. RPBE, without dispersion, has the opposite sign to r²SCAN+rVV10."}], "notes": ["Where two minima follow each other on the path, the saddle between them wasn't located. They can differ in conformation or in bonding.", "HSE06-D3(BJ)'s values are less sure, since the program warned of the path's start (dispersion reference change)."], "states": {"about": "All of these are r²SCAN+rVV10's, unless a key names another method. An atom's number is its place in the cell, and a bonded neighbour is any atom within about 1.3 times the sum of the covalent radii, which at a saddle can be a mere contact. Energies count from the surface before the step, with any arriving gas far away. An imaginary wavenumber is from DFT's curvature along a direction that the optimiser's model gave, so its size is a lower limit. Stiff vibrations are the harmonic ones above 1300 cm⁻¹, of the atoms around the reacting bonds alone. Bader's charges are left out where their basins were doubtful, and on a slab with covalent bonds between like atoms, where their signs can mislead. Löwdin's are on another scale, and are too positive by the electrons that their orbitals miss, as their mean shows. A slab's gap and edges are those of the whole thin slab at its k-points, surface states and underside included, so they aren't the material's own. Those points omit Γ, so they can overstate even the slab's gap, and serve only to compare states. Where a molecule has no bound empty level, its LUMO is a state of its box. The dipole is the whole cell's, and is positive where its positive end is on top.", "in_order": [{"state": "the surface before the step", "is": "a minimum", "bonded_neighbours_Å": {"Ge11": "Ge27 2.44, Ge23 2.44, Ge12 2.53", "Ge15": "Ge27 2.53, Ge16 2.53, Ge31 2.53"}, "loewdin_charges_e": {"Ge11": 0.2, "Ge15": -0.09, "mean of all atoms": 0.03}, "gap_eV": {"r²SCAN+rVV10": 0.72, "HSE06-D3(BJ)": 1.07}, "band_edges_from_the_vacuum_eV": {"r²SCAN+rVV10": {"highest_filled": -5.14, "lowest_empty": -4.41}, "HSE06-D3(BJ)": {"highest_filled": -5.23, "lowest_empty": -4.15}}, "dipole_e_Å": -0.1}, {"state": "the arriving gas", "is": "a molecule of B₂H₆", "lengths_Å": {"B145–B146": 1.75, "B145–H147": 1.31, "B146–H148": 1.31}, "stiff_vibrations_per_cm": [1711, 1884, 2027, 2189, 2600, 2614, 2691, 2706], "bonded_neighbours_Å": {"B145": "H149 1.19, H150 1.19, H148 1.31, H147 1.31, B146 1.75", "B146": "H152 1.19, H151 1.19, H147 1.31, H148 1.31, B145 1.75", "H147": "B146 1.31, B145 1.31", "H148": "B145 1.31, B146 1.31"}, "loewdin_charges_e": {"B145": -0.15, "B146": -0.15, "H147": 0.21, "H148": 0.21, "mean of all atoms": 0.05}, "homo_lumo_gap_eV": {"r²SCAN+rVV10": 6.54, "HSE06-D3(BJ)": 7.48}}, {"state": "the path's start", "is": "a minimum", "energy_eV": -0.35, "lengths_Å": {"B145–Ge15": 3.56, "B146–Ge11": 2.91, "B145–B146": 1.74, "B145–H147": 1.34, "B146–H148": 1.3}, "stiff_vibrations_per_cm": [1636, 1812, 2049, 2160, 2346, 2616, 2670, 2718], "bonded_neighbours_Å": {"Ge11": "Ge23 2.46, Ge27 2.47, Ge12 2.56", "Ge15": "Ge31 2.52, Ge16 2.52, Ge27 2.52", "B145": "H150 1.19, H149 1.19, H148 1.33, H147 1.34, B146 1.74", "B146": "H151 1.19, H152 1.22, H147 1.30, H148 1.30, B145 1.74", "H147": "B146 1.30, B145 1.34", "H148": "B146 1.30, B145 1.33"}, "loewdin_charges_e": {"Ge11": 0.21, "Ge15": -0.12, "B145": -0.15, "B146": -0.15, "H147": 0.23, "H148": 0.2, "mean of all atoms": 0.03}, "gap_eV": {"r²SCAN+rVV10": 0.75, "HSE06-D3(BJ)": 1.1}, "dipole_e_Å": 0.08}, {"state": "saddle 1", "is": "a saddle", "energy_eV": -0.21, "lengths_Å": {"B145–Ge15": 2.59, "B146–Ge11": 2.84, "B145–B146": 1.84, "B145–H147": 1.63, "B146–H148": 1.3}, "angles_deg": {"B146–B145–Ge15": 114, "H147–B145–Ge15": 153, "B145–B146–Ge11": 100, "H148–B146–Ge11": 79}, "imaginary_wavenumber_per_cm": 281, "stiff_vibrations_per_cm": [1777, 2054, 2147, 2410, 2596, 2644, 2714], "bonded_neighbours_Å": {"Ge11": "H152 1.89, Ge27 2.46, Ge23 2.47, Ge12 2.58", "Ge15": "Ge27 2.50, Ge31 2.51, Ge16 2.51, B145 2.59", "B145": "H149 1.19, H150 1.19, H148 1.32, B146 1.84, Ge15 2.59", "B146": "H151 1.19, H147 1.23, H152 1.25, H148 1.30, B145 1.84", "H147": "B146 1.23", "H148": "B146 1.30, B145 1.32"}, "loewdin_charges_e": {"Ge11": 0.22, "Ge15": -0.01, "B145": -0.21, "B146": -0.25, "H147": 0.19, "H148": 0.19, "mean of all atoms": 0.03}, "gap_eV": {"r²SCAN+rVV10": 0.76, "HSE06-D3(BJ)": 1.11}, "dipole_e_Å": -0.08, "other_bonds_since_the_reactants": "Ge11–H152 formed"}, {"state": "intermediate 1", "is": "a minimum", "energy_eV": -0.58, "lengths_Å": {"B145–Ge15": 2.12, "B146–Ge11": 2.79, "B145–B146": 2.23, "B145–H147": 2.56, "B146–H148": 1.3}, "other_bonds_since_the_reactants": "Ge11–H152 formed"}, {"state": "intermediate 2", "is": "a minimum", "energy_eV": -0.65, "lengths_Å": {"B145–Ge15": 2.09, "B146–Ge11": 2.77, "B145–B146": 2.22, "B145–H147": 2.8, "B146–H148": 1.31}, "stiff_vibrations_per_cm": [1652, 1785, 2108, 2549, 2567, 2635, 2664], "bonded_neighbours_Å": {"Ge11": "H152 1.75, Ge27 2.45, Ge23 2.48, Ge12 2.58", "Ge15": "B145 2.09, Ge27 2.46, Ge31 2.47, Ge16 2.51", "B145": "H149 1.19, H150 1.20, H148 1.32, Ge15 2.09", "B146": "H151 1.19, H147 1.19, H148 1.31, H152 1.33", "H147": "B146 1.19", "H148": "B146 1.31, B145 1.32"}, "loewdin_charges_e": {"Ge11": 0.23, "Ge15": 0.18, "B145": -0.38, "B146": -0.23, "H147": 0.09, "H148": 0.13, "mean of all atoms": 0.03}, "gap_eV": {"r²SCAN+rVV10": 0.76, "HSE06-D3(BJ)": 1.11}, "dipole_e_Å": -0.32, "other_bonds_since_the_reactants": "Ge11–H152 formed"}, {"state": "saddle 2", "is": "a saddle", "energy_eV": 0.48, "lengths_Å": {"B145–Ge15": 2.11, "B146–Ge11": 2.44, "B145–B146": 3.45, "B145–H147": 4.2, "B146–H148": 2.3}, "angles_deg": {"B146–B145–Ge15": 98, "H147–B145–Ge15": 111, "B145–B146–Ge11": 92, "H148–B146–Ge11": 93}, "imaginary_wavenumber_per_cm": 262, "stiff_vibrations_per_cm": [2173, 2227, 2427, 2560, 2625, 2749], "bonded_neighbours_Å": {"Ge11": "H152 1.82, B146 2.44, Ge27 2.45, Ge23 2.49, Ge12 2.56", "Ge15": "B145 2.11, Ge27 2.47, Ge31 2.49, Ge16 2.54", "B145": "H150 1.20, H149 1.21, H148 1.24, Ge15 2.11", "B146": "H151 1.18, H147 1.19, H152 1.25, Ge11 2.44", "H147": "B146 1.19", "H148": "B145 1.24"}, "loewdin_charges_e": {"Ge11": 0.24, "Ge15": 0.23, "B145": -0.52, "B146": -0.09, "H147": 0.09, "H148": 0.02, "mean of all atoms": 0.03}, "gap_eV": {"r²SCAN+rVV10": 0.76, "HSE06-D3(BJ)": 1.11}, "dipole_e_Å": -0.39, "other_bonds_since_the_reactants": "Ge11–H152 formed"}, {"state": "the path's end", "is": "a minimum", "energy_eV": -0.04, "lengths_Å": {"B145–Ge15": 2.09, "B146–Ge11": 2.19, "B145–B146": 4.93, "B145–H147": 5.7, "B146–H148": 4.21}, "stiff_vibrations_per_cm": [1996, 2420, 2483, 2528, 2550, 2650], "bonded_neighbours_Å": {"Ge11": "H152 1.83, B146 2.19, Ge27 2.45, Ge12 2.55, Ge23 2.59", "Ge15": "B145 2.09, Ge27 2.48, Ge31 2.49, Ge16 2.53", "B145": "H150 1.21, H148 1.21, H149 1.21, Ge15 2.09", "B146": "H147 1.19, H151 1.19, H152 1.28, Ge11 2.19, Ge23 2.35", "H147": "B146 1.19", "H148": "B145 1.21"}, "loewdin_charges_e": {"Ge11": 0.36, "Ge15": 0.27, "B145": -0.57, "B146": -0.41, "H147": 0.09, "H148": 0.04, "mean of all atoms": 0.03}, "gap_eV": {"r²SCAN+rVV10": 0.77, "HSE06-D3(BJ)": 1.13}, "dipole_e_Å": -0.59, "other_bonds_since_the_reactants": "Ge11–H152 and Ge23–B146 formed"}]}, "structures": {"about": "Positions in Å of the reacting groups and the atoms that hold them, with the vacuum along +z. The slab is periodic in its plane, so two bonded atoms may be printed a cell apart. The minima and saddles are r²SCAN+rVV10's.", "the path's start": "Ge11 8.95 8.00 14.99; Ge12 11.39 8.00 15.77; Ge15 8.63 12.01 15.71; Ge16 11.02 12.00 14.90; Ge23 8.10 5.87 14.10; Ge27 8.10 10.13 14.11; Ge31 8.09 13.89 14.12; B145 8.10 9.77 18.41; B146 7.44 8.48 17.43; H147 7.73 8.51 18.70; H148 7.71 9.72 17.14; H149 7.36 10.50 18.99; H150 9.28 9.84 18.48; H151 6.28 8.28 17.27; H152 8.25 7.73 16.92", "saddle 1": "Ge11 8.91 8.03 15.07; Ge12 11.39 8.02 15.78; Ge15 8.67 11.95 15.59; Ge16 11.08 12.00 14.88; Ge23 8.09 5.89 14.15; Ge27 8.12 10.10 14.00; Ge31 8.06 13.91 14.14; B145 8.48 10.49 17.72; B146 7.61 8.90 17.44; H147 8.19 9.10 18.50; H148 7.68 10.01 16.78; H149 7.94 11.24 18.46; H150 9.66 10.34 17.62; H151 6.44 8.69 17.49; H152 8.27 8.01 16.85", "saddle 2": "Ge11 8.96 8.04 14.99; Ge12 11.41 8.01 15.75; Ge15 8.59 11.89 15.54; Ge16 11.06 11.98 14.95; Ge23 8.06 5.86 14.18; Ge27 8.14 10.08 13.92; Ge31 8.05 13.88 14.14; B145 7.44 11.38 17.24; B146 7.19 7.99 16.66; H147 6.95 7.22 17.53; H148 7.58 10.16 17.32; H149 6.36 11.69 16.79; H150 7.82 11.98 18.21; H151 6.39 8.48 15.94; H152 8.39 8.34 16.69", "the path's end": "Ge11 8.98 8.05 15.04; Ge12 11.42 7.98 15.78; Ge15 8.65 11.95 15.56; Ge16 11.09 11.98 14.91; Ge23 8.01 5.81 14.20; Ge27 8.12 10.10 13.99; Ge31 8.07 13.88 14.10; B145 7.86 11.80 17.48; B146 7.15 7.19 15.90; H147 6.95 6.24 16.59; H148 8.30 10.73 17.86; H149 6.68 11.79 17.20; H150 8.25 12.78 18.07; H151 6.26 7.85 15.46; H152 7.99 7.90 16.57"}, "notes_on_the_results": {"doubts": ["The barrier counts from intermediate 2, in which a bond has already changed, and which lies 0.31 eV below the whole adsorbed gas."]}, "run_times": ["relaxations with the learned potential PET-MAD and D3(BJ) (144 atoms): 27 s on 8 vCPUs (AMD EPYC).", "r²SCAN+rVV10 relaxation in our DFT code, with the learned potential PET-MAD choosing the steps, 11 runs (144 to 154 atoms): 70 to 1,223 s each on 16 vCPUs (AMD EPYC, Intel Xeon).", "r²SCAN+rVV10 single point in our DFT code, with a search for lower electronic states, 15 runs (144 to 152 atoms): 153 to 868 s each on 16 vCPUs (AMD EPYC, Intel Xeon, Intel Xeon 6975P-C).", "search for the step's paths with the learned potential PET-MAD and D3(BJ) (152 atoms): 5,878 s on 16 vCPUs (AMD EPYC).", "r²SCAN+rVV10 relaxation of a molecule in our DFT code, with the learned potential PET-MAD choosing the steps (8 atoms): 18 s on 8 vCPUs (AMD EPYC).", "r²SCAN+rVV10 single point of a molecule in our DFT code, with a search for lower electronic states (8 atoms): 19 s on 8 vCPUs (AMD EPYC).", "r²SCAN+rVV10 search for saddles and their ends in our DFT code, with the learned potential PET-MAD choosing the steps (152 atoms): 3,490 s on 16 vCPUs (AMD EPYC).", "rev-vdW-DF2 single point of a molecule in our DFT code, with a search for lower electronic states (8 atoms): 9 s on 8 vCPUs (AMD EPYC).", "RPBE single point of a molecule in our DFT code, with a search for lower electronic states (8 atoms): 6 s on 8 vCPUs (AMD EPYC).", "HSE06-D3(BJ) single point of a molecule in our DFT code, with a search for lower electronic states (8 atoms): 13 s on 8 vCPUs (AMD EPYC).", "rev-vdW-DF2 single point in our DFT code, with a search for lower electronic states, 2 runs (144 to 152 atoms): 159 to 433 s each on 16 vCPUs (AMD EPYC, AMD EPYC 9755).", "RPBE single point in our DFT code, with a search for lower electronic states, 2 runs (144 to 152 atoms): 130 to 393 s each on 16 vCPUs (AMD EPYC, AMD EPYC 9755).", "HSE06-D3(BJ) single point in our DFT code, with a search for lower electronic states (144 atoms): 44 s on one H200.", "rev-vdW-DF2 single points on 5 structures in our DFT code, with a search for lower electronic states (152 atoms): 933 s on 16 vCPUs (AMD EPYC).", "RPBE single points on 5 structures in our DFT code, with a search for lower electronic states (152 atoms): 1,714 s on 16 vCPUs (Intel Xeon).", "HSE06-D3(BJ) single points on 5 structures in our DFT code, with a search for lower electronic states (152 atoms): 225 s on one H100.", "r²SCAN+rVV10 force constants by finite differences in our DFT code, 6 runs (144 to 152 atoms): 954 to 15,448 s each on 16 vCPUs (AMD EPYC, Intel Xeon).", "r²SCAN+rVV10 force constants by finite differences in our DFT code (8 atoms): 83 s on 8 vCPUs (AMD EPYC).", "search for the lowest product with the learned potential PET-MAD and D3(BJ) (152 atoms): 544 s on 16 vCPUs (AMD EPYC).", "HSE06-D3(BJ) single point in our DFT code, with a search for lower electronic states (152 atoms): 42 s on one H100."]}